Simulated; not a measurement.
{"formula": "Cu2ZnSnS4", "space_group": "Pmn2_1", "property": "lattice thermal conductivity", "of": {"temperature_K": 300}, "method": {"name": "the phonons' Boltzmann equation with three-phonon, four-phonon and isotope scattering, and wave-like tunnelling between branches, on forces from r²SCAN", "program": "The DFT code, phono3py 4.13 and FourPhonon 1.3, with our own scripts for the force constants", "known_error": "In our test of r²SCAN near 300 K on 44 crystals that are bonded in three dimensions, it lay typically 13% above single crystals' measured values and 50% above polycrystals', and one in ten was off by a factor of 2."}, "notes": ["The crystal is taken as perfectly ordered, and any mixing of its elements on one kind of site, as in a solid solution, would usually lower the conductivity, and greatly if their masses differ widely.", "The conductivity is a mean over directions, for the perfect lattice as it is at 0 K, whether or not that survives to this temperature.", "The force constants were fitted to the forces in 86 randomly displaced supercells, with Born charges found by perturbation theory with r²SCAN.", "The strongest bonds set the cubic forces' share, which says little of a loosely held atom.", "The carriers' medians are weighted by the heat that each mode carries, and that of the free path needn't be the product of the other two. These medians follow whichever modes still carry the heat, so more scattering can raise them.", "Branches are counted from the lowest at each wavevector.", "The phonons' mesh has 441 wavevectors, and a listed mode's share of the heat is that of all its equivalent wavevectors together. The modes nearest Γ also stand for the longer waves that the mesh misses, so their shares, and those of the lowest frequencies, depend on the mesh. The four-phonon rates are sampled at random, so the lifetime and share of a mode that is scattered mostly that way can be far off.", "Tunnelling between branches is in the conductivity, and is left out of the shares of the heat and of the medians.", "The grains' walls are taken to scatter every phonon. The values by axis within one grain have the bulk crystal's tunnelling.", "An element's sites are numbered in the order in which the structure lists them.", "Wavevectors q are in the reciprocal axes of the conventional cell.", "The values leave out spin–orbit coupling.", "The remaining notes are on the crystal's structure and ground state.", "A real form can lie above another if it is made at high pressure or temperature. DFT can also misrank two forms, as r²SCAN puts rutile above anatase, and hcp Co above bcc.", "r²SCAN puts Cu's and Ag's filled d levels too high, so such a compound's gap is typically 0.6 to 1.1 eV too narrow, and can close."], "caution": "The crystal's structure or ground state is in some doubt; see the notes after the results.", "structure": {"cell": {"a": 7.607, "b": 6.615, "c": 6.304}, "sites": [["Cu", "4b", 0.2508, 0.1683, 0], ["Zn", "2a", 0, 0.3341, 0.4953], ["Sn", "2a", 0, 0.664, 0.9957], ["S", "2a", 0, 0.3177, 0.867], ["S", "2a", 0, 0.671, 0.383], ["S", "4b", 0.2432, 0.1554, 0.3628]], "relaxed_in": "r²SCAN", "starting_structure": "a calculated one from the Materials Project"}, "values": {"conductivity_W_per_m_K": 9.0, "conductivity_by_axis_W_per_m_K": {"a": 9.5, "b": 8.3, "c": 9.2}, "isotopically_pure_conductivity_W_per_m_K": 9.1, "conductivity_in_100_nm_grains_W_per_m_K": 3.6, "conductivity_by_axis_within_one_100_nm_grain_W_per_m_K": {"a": 4.0, "b": 3.1, "c": 3.8}, "frequency_below_which_heat_is_carried_in_100_nm_grains_cm-1": {"50%": 52, "90%": 108}, "percent_of_heat_by_the_lowest_three_branches_in_100_nm_grains": 68, "lattice_thermal_diffusivity_mm2_per_s": 4.7, "isochoric_heat_capacity_MJ_per_m3_K": 1.91, "heat_carriers": {"median_free_path_nm": 200, "median_speed_km_per_s": 2.3, "median_lifetime_ps": 74, "percent_of_heat_capacity_that_carries_half_the_heat": 0.47}, "frequency_below_which_heat_is_carried_cm-1": {"50%": 39, "90%": 73}, "percent_of_heat_by_frequency_cm-1": {"0 to 20": 11, "20 to 40": 41, "40 to 60": 30, "60 to 80": 9, "80 to 100": 3, "100 to 120": 3, "over 120": 2}, "percent_of_heat_by_branch": {"1": 32, "2": 31, "3": 23, "4": 2, "5": 1, "6": 1, "7 to 48": 10}, "modes_that_carry_the_most_heat": [{"branch": 3, "at": "q = (1/7, 0, 0)", "equivalent_wavevectors": 2, "frequency_cm-1": 32, "speed_km_per_s": 4.9, "lifetime_ps": 150, "percent_of_heat": 4.2}, {"branch": 3, "at": "q = (1/7, 0, 1/9)", "equivalent_wavevectors": 4, "frequency_cm-1": 42, "speed_km_per_s": 4.7, "lifetime_ps": 82, "percent_of_heat": 3.7}, {"branch": 3, "at": "q = (0, 1/7, 0)", "equivalent_wavevectors": 2, "frequency_cm-1": 36, "speed_km_per_s": 4.8, "lifetime_ps": 97, "percent_of_heat": 3.2}, {"branch": 3, "at": "q = (0, 0, 1/9)", "equivalent_wavevectors": 2, "frequency_cm-1": 34, "speed_km_per_s": 5.6, "lifetime_ps": 89, "percent_of_heat": 3.0}, {"branch": 2, "at": "q = (1/7, 1/7, 1/9)", "equivalent_wavevectors": 8, "frequency_cm-1": 31, "speed_km_per_s": 2.7, "lifetime_ps": 99, "percent_of_heat": 2.8}, {"branch": 1, "at": "q = (1/7, 1/7, 1/9)", "equivalent_wavevectors": 8, "frequency_cm-1": 28, "speed_km_per_s": 2.4, "lifetime_ps": 120, "percent_of_heat": 2.6}, {"branch": 1, "at": "q = (0, 1/7, 0)", "equivalent_wavevectors": 2, "frequency_cm-1": 18, "speed_km_per_s": 2.4, "lifetime_ps": 260, "percent_of_heat": 2.1}, {"branch": 2, "at": "q = (1/7, 0, 0)", "equivalent_wavevectors": 2, "frequency_cm-1": 16, "speed_km_per_s": 2.5, "lifetime_ps": 280, "percent_of_heat": 2.1}], "heat_capacity_weighted_anharmonic_linewidth_percent_of_frequency": 2.0, "cubic_forces_at_classical_thermal_displacements_percent_of_harmonic": 22, "four_phonon_percent_of_heat_carrying_phonons_scattering": 17, "tunnelling_percent_of_conductivity": 2}, "measured": ["Measured on Cu2ZnSnS4 (I-4): thermal conductivity 5.1 W/(m K) (single crystal, 295 K, 3-omega method).", "Measured on Cu2ZnSnS4 (I-4): thermal conductivity 4.72 W/(m K) (300 K)."], "ground_state": {"method": "r²SCAN", "program": "dft", "energy_above_hull_meV_per_atom": 10, "magnetic_order": "none"}, "notes_on_the_results": {"notes": ["The conductivity would be 21% higher without four-phonon scattering, and unchanged in the relaxation-time approximation.", "Our own correction for the longest sound waves, which phono3py's mesh samples poorly, gives 17% of the conductivity.", "Tunnelling isn't calculated again for the mean values without four-phonon scattering, with one isotope of each element and in grains, but is held at 0.17 W/(m K).", "By the fitted force constants, the lowest optical mode at Γ is 56 cm⁻¹, moving the atoms mostly along a, with 47% of its kinetic energy on Sn, 25% on Zn and 21% on S (19% on S3); and the lowest mode of the waves that double the cell, at q = (0, 1/2, 0), is 47 cm⁻¹, moving the atoms mostly along a, with 43% of its kinetic energy on Cu, 25% on S, 20% on Sn and 11% on Zn.", "A separate calculation of its harmonic spectrum, by frozen waves, found no imaginary mode at its own wavevectors.", "The remaining notes are on the crystal's structure and ground state.", "Another structure of this formula, a measured one (COD 4328658) in space group I-4, lies 8 meV per atom below the crystal."]}, "run_times": {"this_property": ["Drawing of randomly displaced supercells: 2 s on 4 vCPUs (AMD EPYC).", "r²SCAN single point, 90 runs: from 20 s (48 atoms, 18 k-points) to 2.0 min (80 atoms, 36 k-points) on 16 vCPUs, summing to 69 min.", "r²SCAN DFPT permittivity and Born charges with their ground state (16 atoms, 120 k-points, further k-points of its own for the field's response): 2.2 min on 16 vCPUs (AMD EPYC).", "phono3py and FourPhonon, phonon Boltzmann transport with three-phonon scattering and randomly sampled four-phonon processes, after a fit of force constants to given forces (16 atoms, 441 three-phonon q-points): 2.9 min on 16 vCPUs (Intel Xeon).", "Together these used 20 vCPU-hours."]}}